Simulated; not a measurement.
{"formula": "Si", "space_group": "P6_3/mmc", "property": "point defect", "of": {"defect": "Ge on Si's site"}, "method": {"name": "r²SCAN supercell at one k-point, searched from several starting structures in PBEsol, corrected for its size, and set against HSE06's band edges", "program": "VASP 6.6.1, with our DFT code for the band edges and the permittivity, and pydefect 0.10.1 for the correction", "known_error": "This sort of defect wasn't checked systematically, but donors' levels deeper than 0.1 eV were 0.4 eV from measured ones on average, and anion vacancies' 0.6 eV; formation energies were 0.5 eV off for Schottky and Frenkel pairs, nearly all in halides, and a like calculation of neutral oxygen vacancies was 0.8 eV off."}, "notes": ["Charges from +2 to −2 were calculated, in a supercell of 48 atoms whose images lie 9.9 Å apart. There, at one mean-value k-point, away from Γ, VASP relaxed 13 defect structures with PBEsol, and then, with r²SCAN, the best at each charge that the defect held. A relaxation stops, often at its first step in the second functional, once it is predicted to gain under 4 meV more in the first or 8 meV in the second, and that gain is counted. One that runs out of steps may have up to 50 meV left. The size correction (after Kumagai and Oba) uses a static permittivity of 11.4 to 12.3 by axis.", "Only the nearest neighbours are listed, so longer bonds may be left out."], "caution": "The crystal's structure or ground state is in some doubt; see the notes after the results.", "structure": {"cell": {"a": 3.833, "c": 6.341}, "sites": [["Si", "4f", "1/3", "2/3", 0.0631]], "relaxed_in": "r²SCAN", "starting_structure": "a calculated one from the Materials Project"}, "values": {"host_band_gap_eV": 0.97, "stable_charges": [0], "transition_levels": [], "formation_energy_with_fermi_level_at_valence_band_top_eV": {"0": 0.05}, "formation_energy_with_fermi_level_in_mid_gap_eV": 0.05, "growth_for_these_energies": {"favours_the_defect": "most", "chemical_potentials_from_elements_at_0_K_eV": {"Ge": 0.0, "Si": 0.0}, "in_equilibrium_with": ["the phases into which the crystal would decompose, in its place", "elemental Ge"]}}, "ground_state": {"method": "r²SCAN", "program": "our DFT code", "energy_above_hull_meV_per_atom": 13, "magnetic_order": "none"}, "notes_on_the_results": {"notes": ["Aligned by the mean electrostatic potential, HSE06's valence-band top lies 0.26 eV below r²SCAN's, and its conduction-band bottom 0.09 eV above r²SCAN's, whose gap is 0.62 eV with the supercell's settings. Unless it is said below, a deep level stays put while those edges move, so its depth changes by that edge's shift.", "The defect is neutral at every Fermi level, with no level in the gap.", "At a charge of 0, it has 4 Si at 2.40 Å, where Si had 4 Si at 2.36 Å.", "These energies put the crystal 13 meV per atom above its competing phases of other formulas, which is within the functional's error, so it is taken as level with them, which narrows the chemical potentials' range or fixes them.", "The remaining notes are on the crystal's structure and ground state.", "Another structure of this formula, a measured one (COD 4104917) in space group Fd-3m, lies 13 meV per atom below the crystal.", "At its size, the gap in r²SCAN is typically 20 to 40% too narrow, by our tests, and can be under half the real one."]}, "run_times": {"this_property": ["Our DFT code, r²SCAN single point (4 atoms, 144 k-points): 10 s on 4 vCPUs (Intel Xeon).", "Our DFT code, HSE06 single point with band energies (4 atoms, 245 k-points, bands at 2 k-points): 12 s on 16 vCPUs (AMD EPYC).", "Our DFT code, r²SCAN single point with band energies (4 atoms, 320 k-points, bands at 4 k-points): 13 s on 4 vCPUs (Intel Xeon).", "Our DFT code, r²SCAN DFPT Γ-point phonons, permittivity and Born charges with their ground state (4 atoms, 320 k-points, 1,568-point k-mesh for the density and further k-points of its own for the field's response): 2.9 min on 4 vCPUs (Intel Xeon).", "pydefect, finite-size charge corrections, 12 runs: 1 to 2 s each on 4 vCPUs (AMD EPYC), summing to 15 s.", "Its runs, timed or not, include those on the perfect crystal, and any on an element, but not those behind its hull of competing phases."]}}